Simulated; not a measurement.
{"formula": "Pt3Ga7", "space_group": "Im-3m", "property": "electric field gradients and quadrupole couplings", "method": {"name": "r²SCAN", "program": "dft", "known_error": "These runs use's own PAW data, which differ from the ground state's."}, "notes": ["The gradients are for atoms at rest. Vzz is the tensor's principal value of largest size. A coupling is the size of eQVzz/h, for the isotope's tabulated quadrupole moment Q (Stone, IAEA, INDC(NDS)-0833, 2021). A site's number counts its element's sites in the structure's order.", "Spin–orbit coupling is left out, which can move the gradients at and beside Pt. In our tests it moved some heavy elements' by next to nothing, and Bi's in Bi₂Se₃ by over half.", "We haven't compared a gradient at Pt with measurement, so the known error doesn't cover it."], "caution": "Some of these results are doubtful; see the notes after them.", "values": {"sites": {"Pt": {"Vzz_1e21_V_per_m2": -12.3, "asymmetry": 0.0, "Vzz_axis": "along ⟨100⟩ (towards a neighbouring Pt)"}, "Ga1": {"Vzz_1e21_V_per_m2": -13.7, "asymmetry": 0.0, "isotope": "69Ga", "quadrupole_coupling_size_MHz": 56.8, "highest_NQR_line_MHz": 28.4}, "Ga2": {"Vzz_1e21_V_per_m2": 2.36, "asymmetry": 0.0, "isotope": "69Ga", "quadrupole_coupling_size_MHz": 9.75, "highest_NQR_line_MHz": 4.87}}}, "structure": {"cell": {"a": 8.797}, "sites": [["Pt", "12e", 0.3412, 0, 0], ["Ga", "12d", 0.25, 0, 0.5], ["Ga", "16f", 0.1642, 0.1642, 0.1642]], "relaxed_in": "r²SCAN", "starting_structure": "a calculated one from the Materials Project"}, "ground_state": {"method": "r²SCAN", "program": "dft", "energy_above_hull_meV_per_atom": 9, "magnetic_order": "none"}, "notes_on_the_results": {"notes": ["Among the atoms of Pt, Vzz lies along 3 different directions.", "By Löwdin's projections in the DFT code, Pt's d orbitals hold 8.96 electrons, and dxy + dx²−y² − (dxz + dyz)/2 − dz² is −0.01, with z along the axis of Vzz. These counts move charge from anions to cations, so they compare only between sites with like neighbours, and to about 0.03 electron. A positive imbalance makes Vzz more positive, but uneven p orbitals, which aren't counted, often outweigh it.", "The gradient at Pt is what is left of large parts that cancel.", "At Ga1 and Ga2, a coarser mesh of k-points may change the gradient by up to a quarter, or by 0.04 × 10²¹ V/m² where it is small."]}, "run_times": {"this_property": ["r²SCAN single point with electric field gradients (20 atoms, 500 k-points): 35 s on 4 vCPUs (Intel Xeon).", "r²SCAN single point with electric field gradients on a coarser k-mesh as a check (20 atoms, 7×7×7 k-mesh): 27 s on 4 vCPUs (Intel Xeon).", "r²SCAN single point (20 atoms, 7×7×7 k-mesh): 28 s on 4 vCPUs (AMD EPYC).", "Together these used 6.0 vCPU-minutes."]}}